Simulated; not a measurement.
{"formula": "TlPuBr4", "space_group": "C2/m", "property": "one free layer's structure and bands, and the energy to peel it off the crystal", "method": {"name": "r²SCAN+rVV10, with HSE06 for the gap that is marked so", "program": "dft", "known_error": "Layers with moments or a Hubbard U are all but untested against measurement, and in our tests of r²SCAN+rVV10 on others its exfoliation energies lay within the wide scatter of measurements for three crystals and 35% under the one measurement for a fourth, the gaps of 11 monolayers were on average a fifth narrower than tunnelling spectra give on a substrate (which itself narrows them), and the ionisation energies of three dichalcogenides were within 0.15 eV of the usual values on a substrate, so that with the narrow gaps their affinities came out 0.4 to 0.6 eV too large, while wide-gap BN's ionisation energy was 1.5 eV too small. Those tests were all without HSE06."}, "notes": ["Energies are for each Å² that the layer has in the crystal.", "X lies along the layer's a, and Y along its b.", "The f electrons may fill other orbitals in each run in HSE06 or with spin–orbit coupling, which isn't checked, so those gaps are less sure.", "The layer's other figures leave out spin–orbit coupling.", "The free layer keeps the order of spins that it has within the crystal, and no other was tried.", "The shortest contact between the crystal's layers is Br–Br.", "The layer was relaxed with about 14 Å of vacuum between its images, keeping its symmetry, and wasn't tested for distortions or unstable vibrations. Its cell is converged to about 0.3% by its stress, with any steps made between relaxations in fixed cells.", "The space group and the ground state are the bulk crystal's, as are the sizes of the errors in the later notes, though their warnings about the method hold for the layer too.", "The remaining notes are on the crystal's structure and ground state.", "A partly filled 5f shell has several states in r²SCAN, and a calculation can end in one that is up to 0.1 eV per atom above the lowest, with another gap and another ranking of the magnetic orders.", "r²SCAN puts the filled 5f levels of plutonium too high and the empty ones too low, so the real gap may be much wider than r²SCAN's, as it was by 1.5 to 2 eV in our tests of three dioxides.", "With spin–orbit coupling a gap in r²SCAN+rVV10 is usually too narrow, so it needn't be nearer the real one than the gap without.", "r²SCAN+rVV10 can choose the wrong magnetic order, or give one to a crystal that really has none."], "caution": "Some of these results are doubtful; see the notes after them.", "values": {"exfoliation_energy_meV_per_Å2": 11.1, "exfoliation_energy_meV_per_atom": 69, "layer_band_gap_eV": 0.88, "layer_gap_is_direct": true, "layer_valence_top_at": "X", "layer_conduction_bottom_at": "X", "layer_band_gap_hse06_eV": 2.86, "layer_band_gap_with_spin_orbit_eV": 0.71, "layer_ionisation_energy_eV": 6.0, "layer_electron_affinity_eV": 5.12, "layer_magnetic_order": "ferromagnetic", "layer_net_moment_μB_per_formula_unit": 5.0, "layer_thickness_between_outermost_nuclei_Å": 3.19, "layer_strain_when_freed_percent": {"least": -1.9, "greatest": -1.8}, "layer_spacing_in_the_crystal_Å": 5.7, "shortest_contact_between_layers_Å": 3.67}, "structure": {"free_layer": {"layer_group_in_its_standard_setting": "p2/m11", "cell": {"a": 4.399, "b": 8.243, "gamma": 90.0}, "columns": ["element", "x", "y", "height_Å", "moment_within_its_sphere_μB"], "atoms": [["Tl", 0.0, 0.0, 0.0, 0.0], ["Pu", 0.5, 0.5, 0.0, 4.79], ["Br", 0.5, 0.7806, -1.597, -0.03], ["Br", 0.0, 0.3634, -1.57, -0.03], ["Br", 0.0, 0.6366, 1.57, -0.03], ["Br", 0.5, 0.2194, 1.597, -0.03]], "relaxed_in": "r²SCAN+rVV10"}, "bulk_crystal": {"cell": {"a": 11.842, "b": 4.483, "c": 8.395, "beta": 105.65}, "sites": [["Tl", "2a", 0, 0, 0], ["Pu", "2d", 0, 0.5, 0.5], ["Br", "4i", 0.127, 0, 0.4075], ["Br", "4i", 0.3612, 0, 0.1686]], "relaxed_in": "r²SCAN+rVV10", "starting_structure": "a calculated one from the Alexandria database"}}, "ground_state": {"method": "r²SCAN+rVV10", "program": "dft", "energy_above_hull_meV_per_atom": 75, "magnetic_order": "ferromagnetic", "kind_of_order_is_decided_in_this_method": false}, "notes_on_the_results": {"notes": ["Where the edges lie is less sure than the gap, since other valleys may come close.", "In HSE06, by the DFT code, at the same positions and without spin–orbit coupling, the layer's gap is 2.86 eV. The crystal's gap in HSE06 is 2.91 eV.", "In the DFT code's r²SCAN+rVV10, the layer's gap is 0.71 eV with spin–orbit coupling and 0.88 eV without. The gaps alone don't show whether it has inverted the bands. The run with the coupling was started with the spins along the layer's normal.", "The layer keeps about the crystal's gap, which suggests that its f electrons fill the same orbitals. If they don't, the exfoliation energy may be far off.", "The remaining notes are on the crystal's structure and ground state.", "The ground state's moments on plutonium are the spins alone, without the orbital moments that spin–orbit coupling brings. The real moments on plutonium, and their order, may be quite different, or they may vanish.", "The magnetic order is undecided, since the lowest states are too close to rank with confidence.", "The gap depends on the order: in r²SCAN+rVV10 and on the same k-points, another state, with opposed spins and no net moment, has a gap that is 0.18 eV wider."]}, "run_times": {"this_property": ["r²SCAN+rVV10 single point, 11 runs (6 atoms, 196 k-points, spin-polarised): 22 to 58 s each on 16 vCPUs, summing to 7.9 min.", "r²SCAN+rVV10 single point, 2 runs (6 atoms, 28 k-points, spin-polarised, cell with vacuum): 2.4 min each on 4 vCPUs (Intel Xeon).", "r²SCAN+rVV10 relaxation in a fixed cell, 4 runs (6 atoms, 28 k-points, spin-polarised, cell with vacuum): from 52 s (4 steps) to 2.5 min (7 steps) on 16 vCPUs (Intel Xeon), summing to 6.7 min.", "r²SCAN+rVV10 single point with band energies, 5 runs (6 atoms, spin-polarised, cell with vacuum): from 24 s (24 k-points, bands at 13 k-points) to 84 s (28 k-points, bands at 80 k-points) on 16 vCPUs, summing to 4.3 min.", "HSE06 single point with band energies, 2 runs (6 atoms, 18 k-points, bands at 1 k-point, spin-polarised): 5.5 to 26 min each on 32 vCPUs (Intel Xeon).", "HSE06 single point with band energies, 2 runs (6 atoms, 36 k-points, bands at 2 k-points, spin-polarised): 2.2 to 7.6 min each on 16 vCPUs (Intel Xeon).", "PBEsol+U single point, 4 runs (6 atoms, spin-polarised): from 4 s (15 k-points) to 27 s (6 k-points, cell with vacuum) on 4 vCPUs, summing to 53 s.", "PBEsol+U search for the lowest filling of the orbitals, 2 runs (6 atoms, spin-polarised, light settings): 77 s (15 k-points) and 89 s (6 k-points, cell with vacuum) on 4 vCPUs (Intel Xeon).", "r²SCAN+rVV10+SOC single point with band energies, 2 runs (6 atoms, 24 k-points, cell with vacuum): 2.8 min (bands at 13 k-points) and 5.3 min (with a search for the band edges over many further k-points) on 16 vCPUs (Intel Xeon).", "Together these used 27 vCPU-hours."]}}